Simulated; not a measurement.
{"formula": "C8H6BrN3S", "space_group": "P2_1/c", "property": "relaxed structure and formation energy", "method": {"name": "r²SCAN+rVV10", "program": "dft", "known_error": "On molecular and organic crystals with hydrogen in our tests, none with a Hubbard U, it put 14 formation energies 0.1 eV per atom below their measured enthalpies, and made volumes 5% too small, on average. Its competing phases and elements may have used any of our builds. Put on one zero, their energies agreed within 0.13 meV per atom in nine of ten, but about one magnetic run in fifty ended in another state."}, "notes": ["The hull is built from a list of measured and predicted phases of these elements, in the same method. Most of those were relaxed by a learned potential and then loosely by DFT, which in a few left the potential's cell as it was.", "The formation energy leaves out zero-point energy, which matters with so much hydrogen, and in our tests those of compounds rich in N–H bonds lay 0.06 to 0.19 eV per atom below their measured enthalpies.", "The cohesive energy is relative to free atoms, and not to free molecules.", "An organic compound can lie far above the hull and still keep, since its bonds change only over high barriers.", "The groups are judged by their atoms' distances, and leave out bonds to metals.", "A label such as C1 counts that element's sites, in the structure's order.", "The formation energy is relative to graphite, H₂ molecules, N₂ molecules, orthorhombic S₈ and solid Br₂.", "Our list of phases has no other structure of this formula, so none was compared.", "In a crystal of molecules, the gap in r²SCAN+rVV10 was typically 35 to 45% narrower than by G₀W₀ in our tests."], "values": {"formation_energy_eV_per_atom": 0.052, "energy_above_hull_meV_per_atom": 304, "cohesive_energy_eV_per_atom": 4.93, "band_gap_eV": 2.8, "gap_is_direct": false, "least_direct_gap_eV": 2.88, "density_g_per_cm3": 1.94, "volume_Å3_per_atom": 11.52, "magnetic_order": "none", "covalent_groups_of_non_metals_per_formula_unit": {"C8H6BrN3S": 1}, "dimensions_of_bonding": 0, "is_polar": false, "nearest_neighbours_Å": {"H–N": 1.02, "C–H": 1.08, "C–N": 1.3, "C–C": 1.38, "C–S": 1.74, "C–Br": 1.9}, "neighbours": {"C1": "2 N at 1.32 and 1.33 Å (124° apart) and 1 S at 1.74 Å", "C2": "1 N at 1.30 Å, 1 C at 1.46 Å (N–C–C 123°) and 1 S at 1.76 Å", "C3, C5, C7 and C8": "1 H at 1.08 to 1.09 Å and 2 C at 1.38 to 1.40 Å (C–C–C 120 to 122°)", "C4": "3 C (2 at 1.40 and 1 at 1.46 Å)", "C6": "2 C at 1.39 and 1.40 Å (122° apart) and 1 Br at 1.90 Å", "H1": "1 N at 1.03 Å, facing 1 N at 1.82 Å (N–H···N 161°)", "H2": "1 N at 1.02 Å, facing 1 N at 2.02 Å (N–H···N 156°)", "H3, H4, H5 and H6": "1 C at 1.08 to 1.09 Å", "N1": "2 H at 1.02 and 1.03 Å (121° apart) and 1 C at 1.33 Å", "N2 and N3": "1 C at 1.30 to 1.32 Å and 1 N at 1.35 Å (C–N–N 113 to 115°)", "S": "2 C at 1.74 and 1.76 Å (87° apart)", "Br": "1 C at 1.90 Å"}, "lowest_mixture_of_other_formulas": [{"formula": "C", "share_of_atoms": 0.41}, {"formula": "NH4Br", "space_group": "P-43m", "share_of_atoms": 0.316, "formation_energy_eV_per_atom": -0.6, "structure_is_from": "the Materials Project"}, {"formula": "(NH4)2S5", "space_group": "P2_1/c", "share_of_atoms": 0.158, "formation_energy_eV_per_atom": -0.3, "structure_is_from": "the Materials Project"}, {"formula": "N2", "space_group": "P4_2/mnm", "share_of_atoms": 0.063, "formation_energy_eV_per_atom": -0.047, "structure_is_from": "the Materials Project"}, {"formula": "C3H6N6", "space_group": "P2_1/c", "share_of_atoms": 0.053, "formation_energy_eV_per_atom": -0.23}], "energy_above_that_mixture_meV_per_atom": 304}, "structure": {"cell": {"a": 14.614, "b": 7.972, "c": 7.543, "beta": 94.94}, "sites": [["C", "4e", 0.0632, 0.1712, 0.4469], ["C", "4e", 0.183, 0.5375, 0.9499], ["C", "4e", 0.2318, 0.668, 0.4589], ["C", "4e", 0.2547, 0.663, 0.9901], ["C", "4e", 0.2941, 0.5404, 0.5016], ["C", "4e", 0.3442, 0.6286, 0.062], ["C", "4e", 0.3816, 0.5786, 0.5779], ["C", "4e", 0.407, 0.7449, 0.6069], ["H", "4e", 0.0121, 0.137, 0.087], ["H", "4e", 0.0473, 0.682, 0.6242], ["H", "4e", 0.1628, 0.6391, 0.403], ["H", "4e", 0.2739, 0.0889, 0.9777], ["H", "4e", 0.4309, 0.0197, 0.1148], ["H", "4e", 0.4755, 0.7236, 0.1624], ["N", "4e", 0.0059, 0.2031, 0.9696], ["N", "4e", 0.055, 0.0674, 0.3092], ["N", "4e", 0.122, 0.55, 0.8144], ["S", "4e", 0.1601, 0.1294, 0.5914], ["Br", "4e", 0.3869, 0.0959, 0.5934]], "relaxed_in": "r²SCAN+rVV10", "before_relaxation": {"source": "a measured one from the Crystallography Open Database", "space_group": "P2_1/c", "cell": {"a": 14.869, "b": 8.025, "c": 7.948, "beta": 97.43}, "sites": [["C", "4e", 0.0647, 0.1688, 0.4412], ["C", "4e", 0.1811, 0.5382, 0.9507], ["C", "4e", 0.2308, 0.6693, 0.4656], ["C", "4e", 0.2542, 0.6652, 0.9941], ["C", "4e", 0.2921, 0.5423, 0.5064], ["C", "4e", 0.3416, 0.6308, 0.0602], ["C", "4e", 0.3787, 0.5816, 0.5769], ["C", "4e", 0.4041, 0.7438, 0.6036], ["H", "4e", 0.0158, 0.1533, 0.0597], ["H", "4e", 0.0365, 0.6857, 0.6099], ["H", "4e", 0.1722, 0.6431, 0.4176], ["H", "4e", 0.275, 0.0681, 0.9866], ["H", "4e", 0.4204, 0.0032, 0.1067], ["H", "4e", 0.463, 0.7302, 0.1506], ["N", "4e", 0.0081, 0.2091, 0.9666], ["N", "4e", 0.0587, 0.0773, 0.3048], ["N", "4e", 0.1259, 0.5427, 0.8134], ["S", "4e", 0.156, 0.1146, 0.5932], ["Br", "4e", 0.3833, 0.0923, 0.5912]]}}, "measured": ["Measured at 298 K: a = 14.869 Å, b = 8.025 Å, c = 7.948 Å and β = 97.43° (Yin et al., Acta Crystallographica E, 2008; COD 2219608). The relaxed volume is 6.9% smaller. In the measured cell, the relaxed fractional coordinates put every atom but H within 0.14 Å of its measured place, and every H within 0.27 Å. A measured place of H is often rough, above all where it was found with X-rays, which hardly see H and put it too near the atom that it is bonded to."], "notes_on_the_results": {"notes": ["DFT reaches this structure both by itself and after a learned potential has taken the relaxation's first steps. No distortion of lower symmetry was looked for, except any that an order of spins or orbitals brings, so the crystal may be unstable against one.", "Its volume ends 7% smaller than in the measured structure from which it began. The calculation leaves out thermal and zero-point expansion.", "The strongest bonds, judged by their lengths, form separate C₈H₆N₃SBr groups, and the shortest contact between those is H–N at 1.82 Å. Between atoms other than H it is N–N at 2.82 Å.", "No moments survive from a start with parallel spins.", "The band gap is indirect, from Γ to the zone-boundary point k = (0.5, 0.5, 0). The least direct gap lies at Γ. Here k is in the reciprocal axes of the conventional cell."]}, "run_times": {"relaxation_and_ground_state": ["The learned potential PET-MAD, first guess at the structure, which DFT may not use (76 atoms): 59 s on 4 vCPUs (AMD EPYC).", "r²SCAN+rVV10 single point, 2 runs (76 atoms, 12 k-points, spin-polarised): 17 to 24 s each on 16 vCPUs (Intel Xeon).", "r²SCAN+rVV10 relaxation, 5 runs (76 atoms): from 8 s (8 k-points, 3 steps) to 47 s (12 k-points, 13 steps) on 16 vCPUs (Intel Xeon), summing to 2.5 min.", "r²SCAN+rVV10 single point with band energies, 2 runs (76 atoms, 12 k-points): 18 s (bands at 27 k-points) and 23 s (bands at 10 k-points) on 16 vCPUs (Intel Xeon).", "Together these used 66 vCPU-minutes."]}}